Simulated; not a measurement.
{"material": "amorphous Si₆₆La₃₄ oxynitride with 26% N", "nominal_atomic_percent": {"La": 12.98, "N": 16.07, "O": 45.75, "Si": 25.2}, "how_its_cells_were_made": "The learned potential PET-MAD-S 1.6 cooled 6 melts of about 99 atoms (starting temperature 3800 to 4100 K) at 83 to 91 K/ps, with its pressure corrected to DFT's, to 45% of their starting temperature, and then to 300 K in a few ps. VASP, in r²SCAN+rVV10 without spin, then relaxed each glass's atoms and volume at 0 K. Springs kept the hot anions from pairing. So fast a quench leaves more disorder than a real glass has, and the composition may really crystallise or unmix.", "cell": "Number 3 of 6. One cell's values scatter about the glass's.", "atoms_in_the_cell": {"La": 13, "N": 17, "O": 46, "Si": 26}, "structure": {"method": "A learned potential's quench, last relaxed in r²SCAN+rVV10 by our DFT code.", "cubic_cell_side_angstrom": 11.158, "positions_angstrom": {"La": [[3.06, 0.94, 7.35], [7.59, 8.87, 4.47], [8.15, 4.87, 10.19], [7.52, 4.4, 6.07], [4.76, 10.05, 2.03], [0.2, 9.22, 6.27], [2.51, 4.03, 9.55], [10.31, 2.33, 8.01], [4.21, 2.78, 3.95], [9.54, 0.66, 1.27], [10.21, 7.43, 1.77], [5.95, 0.34, 9.35], [1.5, 10.98, 3.5]], "N": [[8.71, 8.5, 0.0], [5.73, 5.87, 1.07], [2.76, 9.44, 6.71], [4.85, 5.03, 9.76], [1.52, 8.09, 0.02], [5.8, 0.57, 3.77], [2.42, 1.93, 2.34], [2.55, 10.71, 1.04], [6.38, 2.68, 10.48], [10.9, 1.66, 3.08], [4.96, 9.45, 4.7], [1.32, 3.62, 4.27], [8.95, 6.82, 8.97], [4.02, 5.12, 3.29], [3.24, 8.03, 2.25], [0.07, 10.75, 10.81], [10.58, 7.02, 6.69]], "O": [[4.69, 3.48, 1.41], [10.36, 5.45, 4.48], [0.56, 3.82, 1.62], [8.14, 6.58, 5.43], [0.92, 0.47, 8.28], [6.75, 3.03, 4.31], [2.59, 2.06, 10.68], [6.97, 2.01, 1.88], [6.79, 10.56, 0.36], [4.81, 8.15, 7.2], [0.68, 9.01, 8.78], [10.82, 0.14, 5.17], [8.45, 9.84, 6.31], [5.96, 6.92, 3.66], [3.01, 5.66, 0.78], [1.25, 3.01, 7.27], [4.03, 10.13, 9.04], [7.88, 0.71, 8.13], [0.54, 6.36, 9.09], [5.41, 5.26, 5.66], [6.88, 3.92, 8.26], [2.81, 7.6, 8.81], [3.6, 7.2, 4.9], [5.28, 0.34, 6.65], [10.08, 5.37, 0.36], [9.51, 2.8, 0.25], [9.8, 4.62, 8.01], [8.47, 9.81, 2.31], [6.66, 7.12, 10.01], [4.65, 1.09, 0.86], [6.45, 8.39, 1.68], [1.66, 8.78, 4.37], [0.34, 3.61, 10.06], [1.59, 5.32, 5.95], [9.94, 10.45, 8.32], [4.26, 7.65, 10.92], [9.66, 2.48, 5.72], [0.26, 9.59, 1.96], [3.39, 3.14, 6.05], [8.17, 6.56, 2.33], [4.45, 2.56, 8.63], [3.39, 0.56, 4.89], [8.53, 1.02, 3.79], [9.94, 8.08, 4.3], [7.56, 9.34, 8.79], [1.37, 6.37, 3.43]], "Si": [[6.62, 6.81, 2.16], [2.44, 7.6, 3.64], [2.96, 7.37, 0.74], [1.01, 2.77, 2.78], [4.81, 6.02, 4.43], [1.9, 3.7, 5.95], [4.33, 5.06, 1.66], [10.26, 6.22, 8.14], [2.9, 1.23, 0.84], [7.66, 9.34, 0.98], [4.01, 8.65, 5.82], [9.73, 6.78, 5.27], [1.16, 9.83, 0.6], [5.59, 3.58, 9.22], [5.31, 6.41, 10.58], [7.05, 1.65, 3.52], [0.82, 5.25, 4.48], [3.61, 8.87, 8.11], [8.4, 10.38, 7.81], [10.74, 3.89, 0.31], [0.16, 10.53, 9.19], [1.34, 7.71, 9.49], [9.99, 1.41, 4.54], [8.06, 8.0, 9.68], [4.96, 11.1, 5.11], [5.75, 2.36, 0.82]]}}, "density": {"method": "The volume that VASP's r²SCAN+rVV10 gave after the learned potential's quench.", "known_error": "It was 4% from the measured density (root mean square) in 45 oxide glasses and dense films.", "g_per_cm3": 4.2}, "thermal_conductivity": {"method": "Calculated by the harmonic theory of Allen and Feldman, in r²SCAN+rVV10 without spin, by our plane-wave PAW DFT code. That relaxed the cell's atoms again at its volume, to 0.003 eV/Å, and found its force constants by perturbation theory, at 500 eV and Γ. They were interpolated to 4×4×4 wavevectors, with the long-ranged forces of the Born charges. A mode's diffusivity sums its couplings to the others by the heat flux, and we gave that sum's delta function a Gaussian's standard deviation of 1.3 meV, which is four spacings of the lower half of the modes. The modes have Bose–Einstein statistics, and the structure is frozen at every temperature. Anharmonicity, the long free paths of sound waves, any electrons' heat and a film's interfaces are left out.", "known_error": "It usually reads low, and it failed its check on films. For about 55 bulk oxide glasses at room temperature, it gave a median 0.8 of the measured value, and 0.65 to 1.1 for eight in ten. About a quarter of those were measured as diffusivities, which we multiplied by our own heat capacities. For 19 oxide and nitride films the median was 0.8 too, but that range was 0.5 to 1.6, and it predicted the changes between one laboratory's films no better than assuming none. In–Zn and In–Ga–Zn oxides read 0.45 to 0.75, and no oxide of Hf or Zr could be checked. Other temperatures are nearly unchecked, and the cold values can be much lower still, as Si₃N₄'s was at 100 K.", "at_300_k_w_per_m_k": 0.662, "along_x_y_and_z_at_300_k_w_per_m_k": [0.694, 0.622, 0.669], "by_temperature_w_per_m_k": {"100 K": 0.335, "150 K": 0.461, "200 K": 0.55, "250 K": 0.614, "300 K": 0.662, "400 K": 0.726, "500 K": 0.765, "600 K": 0.79}}, "dielectric_response": {"method": "Perturbation theory in r²SCAN+rVV10 by our DFT code, on a shifted 2×2×2 mesh, with the ions' part from the harmonic modes at Γ. One soft mode can dominate that part in a cell.", "known_error": "These weren't themselves checked against measurements. In 356 oxide cells both constants were a median 2% above those of a method in VASP, whose static constant erred by about 25% against measured oxides. That one was 1.6 to 1.8 times too high for five of nine films with much La or Zr, and only 0.4 to 0.6 of the four highest measured constants, those of Nb₂O₅, SrTa₂O₆, LaLuO₃ and a bismuth borate.", "electronic_dielectric_constant": 3.47, "static_dielectric_constant": 12.8, "mean_born_charges_e": {"La": 4.02, "N": -2.38, "O": -2.06, "Si": 3.18}}, "run_times": ["r²SCAN+rVV10 relaxation, perturbation theory with a field and Allen–Feldman sums in our DFT code (102 atoms): 512 s on 16 vCPUs (AMD EPYC)."]}